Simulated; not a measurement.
{"material": "GaN with In on 8.33% of the cation sites, stress-free", "wanted": "its permittivity, stiffness and piezoelectric constants", "series": ["GaN with 4 X on cation sites, in a cell of 48 formula units, stress-free: the element X changes", "Wurtzites with 4 In on cation sites, in a cell of 48 formula units, stress-free: the host changes", "GaN with n In on cation sites, in a cell of 48 formula units, stress-free: the number n changes"], "method": "Plane-wave PAW DFT in our DFT code, at 0 K, in a neutral periodic cell of 48 formula units, Ga44In4N48, with a smooth cutoff centred at 570 eV (510 in HSE06). Structures were searched with the learned potential PET-MAD, and relaxed on the forces of r²SCAN+rVV10. The cations are in one fixed quasi-random arrangement. The cell's a and c are relaxed, and it keeps its hexagonal shape. Values in r²SCAN, PBEsol, LDA and HSE06 are each relaxed again in that functional, on its own lattice. Gaps are between the last filled and the first empty level on four k-points that include Γ, after a search for lower electronic states. Optical permittivities and Born charges are by perturbation theory, on k-points that our DFT code refines. The ions' harmonic response, the stiffness and the Berry phases are by finite differences on a shifted 2×2×2 k-mesh, and in HSE06 on those four points.", "definitions": "Permittivities are relative and at fixed strain, stiffnesses are at fixed field, and piezoelectric constants are the proper ones. All are those of one domain, with no part from moving walls, hopping defects or a change of phase. Axis 3 is c, from a cation to the anion that it bonds along c, and the tensors are averaged about it. d33f = e33/C33 and e31f = e31 − e33·C13/C33 are a clamped film's, kt² = e33²/(e33² + ε₀·ε33·C33), and the sound speed is the longitudinal one at open circuit. The effective polar frequency is that at which one vibration with all the Born charges' strength would give the ions' part of the permittivity. The shifts are means along axis 3, for a field or a strain along it, and linearity is tested only there. Coordinations are Hoppe's effective ones.", "known_errors": ["Mean errors of r²SCAN+rVV10 against measurements at room temperature, with marks that were set beforehand: undoped wurtzites' stiffness, 5% on 15 values (mark 10%); undoped wurtzites' piezoelectric constants, 17% on 6 values (mark 20%); undoped wurtzites' static permittivity, 8% on 5 values (mark 15%); d33 in wurtzite alloys other than AlScN, 57% on 4 values (mark 30%), which misses; their gain in d33, 37% on 6 changes with doping (mark 50%); wurtzites' optical permittivity, 12% on 11 values (mark 10%) and 37% on 5 changes with doping (mark 50%), which misses.", "For GaN alone, the sizes were off by these amounts: static permittivity +0 to +1% (2 values); stiffness −2 to +5% (5 values); optical permittivity +1% (1 value).", "Most alloys' measured values are films' or resonators', and laboratories differ by up to about half, so that error may not all be the method's. Strained films, GaN's piezoelectric constants and hosts other than AlN, GaN and ZnO weren't checked against measurements.", "Against denser k-meshes, in three alloys, the semilocal permittivities, stiffnesses and e33 moved by 0.2% at most, and the shears' e by under 2%.", "In 8 polar cells VASP, along our DFT code's patterns of shifts, differed on average by 12.6% in the ions' part of ε33, 1.2% in e33 and 0.3% in C33.", "In 12 nitride alloys, the standard deviation between two or three quasi-random arrangements was 0 to 8% in e33, 1 to 12% in d33f and 0 to 5% in ε33."], "phases": {"wurtzite": {"static_permittivity_33": {"r²SCAN+rVV10": 10.87, "r²SCAN": 10.97, "PBEsol": 11.57, "LDA": 11.05, "HSE06": 10.55}, "static_permittivity_11": {"r²SCAN+rVV10": 9.82, "r²SCAN": 9.89, "PBEsol": 10.44, "LDA": 10.01, "HSE06": 9.49}, "optical_permittivity_33": {"r²SCAN+rVV10": 5.72, "r²SCAN": 5.71, "PBEsol": 6.25, "LDA": 6.02, "HSE06": 5.35}, "optical_permittivity_11": {"r²SCAN+rVV10": 5.55, "r²SCAN": 5.54, "PBEsol": 6.06, "LDA": 5.84, "HSE06": 5.2}, "e33_C_per_m2": {"r²SCAN+rVV10": 0.84, "r²SCAN": 0.78, "PBEsol": 0.79, "LDA": 0.86, "HSE06": 0.81}, "e31_C_per_m2": {"r²SCAN+rVV10": -0.46, "r²SCAN": -0.43, "PBEsol": -0.45, "LDA": -0.48, "HSE06": -0.43}, "e15_C_per_m2": {"r²SCAN+rVV10": -0.33, "r²SCAN": -0.3, "PBEsol": -0.3, "LDA": -0.33, "HSE06": -0.3}, "d33_pm_per_V": {"r²SCAN+rVV10": 3.0, "r²SCAN": 2.8, "PBEsol": 3.0, "LDA": 3.1, "HSE06": 2.9}, "d31_pm_per_V": {"r²SCAN+rVV10": -1.6, "r²SCAN": -1.5, "PBEsol": -1.6, "LDA": -1.6, "HSE06": -1.5}, "d15_pm_per_V": {"r²SCAN+rVV10": -3.6, "r²SCAN": -3.2, "PBEsol": -3.5, "LDA": -3.7, "HSE06": -3.2}, "d33f_pm_per_V": {"r²SCAN+rVV10": 2.21, "r²SCAN": 2.06, "PBEsol": 2.19, "LDA": 2.21, "HSE06": 2.14}, "e31f_C_per_m2": {"r²SCAN+rVV10": -0.68, "r²SCAN": -0.62, "PBEsol": -0.65, "LDA": -0.71, "HSE06": -0.64}, "thickness_coupling_kt2_percent": {"r²SCAN+rVV10": 1.9, "r²SCAN": 1.6, "PBEsol": 1.7, "LDA": 1.9, "HSE06": 1.8}, "C33_GPa": {"r²SCAN+rVV10": 382, "r²SCAN": 377, "PBEsol": 362, "LDA": 388, "HSE06": 381}, "C11_GPa": {"r²SCAN+rVV10": 348, "r²SCAN": 344, "PBEsol": 328, "LDA": 350, "HSE06": 351}, "C12_GPa": {"r²SCAN+rVV10": 135, "r²SCAN": 130, "PBEsol": 126, "LDA": 136, "HSE06": 131}, "C13_GPa": {"r²SCAN+rVV10": 99, "r²SCAN": 95, "PBEsol": 93, "LDA": 101, "HSE06": 98}, "C44_GPa": {"r²SCAN+rVV10": 91, "r²SCAN": 92, "PBEsol": 86, "LDA": 91, "HSE06": 95}, "sound_speed_along_c_km_per_s": {"r²SCAN+rVV10": 7.89, "r²SCAN": 7.86, "PBEsol": 7.69, "LDA": 7.86, "HSE06": 7.9}, "gap_eV": {"r²SCAN+rVV10": 2.05, "r²SCAN": 2.05, "PBEsol": 1.6, "LDA": 1.82, "HSE06": 2.9}, "lattice_constants_A": {"r²SCAN+rVV10": [3.207, 5.217], "r²SCAN": [3.214, 5.229], "PBEsol": [3.212, 5.228], "LDA": [3.182, 5.183], "HSE06": [3.214, 5.22]}, "what_explains_them_in_r²SCAN+rVV10": {"c_over_a": 1.627, "mean_u": 0.377, "least_and_most_buckling_of_a_column_A": [0.56, 0.68], "volume_per_cation_site_A3": 23.23, "density_g_per_cm3": 6.254, "by_element": {"Ga": {"coordination": 4.0, "bond_A": 1.948, "bader_charge_e": 1.66, "born_charge_11_33_e": [2.65, 2.78], "shift_against_N_pm_per_MV_per_cm": 0.23, "shift_against_N_pm_per_percent_of_strain": 0.81}, "In": {"coordination": 4.0, "bond_A": 2.113, "bader_charge_e": 1.58, "born_charge_11_33_e": [2.75, 2.91], "shift_against_N_pm_per_MV_per_cm": 0.3, "shift_against_N_pm_per_percent_of_strain": 1.64}, "N": {"coordination": 3.9, "bond_A": 1.957, "bader_charge_e": -1.66, "born_charge_11_33_e": [-2.66, -2.79]}}, "effective_polar_frequency_11_33_per_cm": [546, 523], "ions'_part_of_the_permittivity_33": {"linear": 5.15, "between fields of ±1 MV/cm": 5.16}, "with_the_ions_clamped": {"e33_C_per_m2": -0.86, "C33_GPa": 449}, "ions'_part_of_e33_C_per_m2": {"linear": 1.71, "between strains of ±0.5%": 1.71}}}}, "changes": {"from": "GaN, stress-free", "the wurtzite phase's static permittivity along c": {"r²SCAN+rVV10": 0.33, "r²SCAN": 0.34, "PBEsol": 0.38, "LDA": 0.35, "HSE06": 0.27, "methods_agree_on_the_sign": "yes"}, "the wurtzite phase's e33, in C/m²": {"r²SCAN+rVV10": 0.05, "r²SCAN": 0.05, "PBEsol": 0.04, "LDA": 0.05, "HSE06": 0.04, "methods_agree_on_the_sign": "yes"}, "the wurtzite phase's d33 with its plane clamped, in pm/V": {"r²SCAN+rVV10": 0.25, "r²SCAN": 0.24, "PBEsol": 0.23, "LDA": 0.23, "HSE06": 0.22, "methods_agree_on_the_sign": "yes"}, "the wurtzite phase's thickness coupling kt², in %": {"r²SCAN+rVV10": 0.3, "r²SCAN": 0.2, "PBEsol": 0.2, "LDA": 0.2, "HSE06": 0.2, "methods_agree_on_the_sign": "yes"}, "the wurtzite phase's C33, in GPa": {"r²SCAN+rVV10": -22, "r²SCAN": -22, "PBEsol": -20, "LDA": -21, "HSE06": -20, "methods_agree_on_the_sign": "yes"}}, "r²SCAN+rVV10_structure_of_the_wurtzite_phase": {"cell_A": [[9.62, 0.0, 0.0], [0.0, 11.108, 0.0], [0.0, 0.0, 10.434]], "fractional_positions": {"Ga": "0.9993 0.0013 0.9999; 0.1656 0.2501 0.9996; 0.0010 0.1667 0.2500; 0.1628 0.4161 0.2471; 0.9963 0.9999 0.4998; 0.1627 0.2510 0.5000; 0.9999 0.1670 0.7494; 0.1624 0.4170 0.7536; 0.9987 0.5004 0.9999; 0.1650 0.7498 0.0003; 0.0018 0.6668 0.2499; 0.1633 0.9161 0.2465; 0.9960 0.4991 0.5000; 0.1621 0.7514 0.4996; 0.0005 0.6660 0.7495; 0.1633 0.9163 0.7538; 0.3326 0.0001 0.0006; 0.5005 0.2474 0.0036; 0.3310 0.1689 0.2475; 0.5021 0.4121 0.2477; 0.5041 0.2472 0.4965; 0.3315 0.1647 0.7529; 0.3314 0.5011 0.0048; 0.4985 0.7511 0.9969; 0.3306 0.6714 0.2478; 0.5003 0.9190 0.2467; 0.5025 0.7521 0.5039; 0.3297 0.6710 0.7531; 0.5014 0.9168 0.7535; 0.6679 0.0002 0.9998; 0.8336 0.2493 0.9995; 0.6685 0.1649 0.2497; 0.8357 0.4126 0.2499; 0.6712 0.9985 0.4995; 0.8336 0.2489 0.4995; 0.6683 0.1626 0.7493; 0.8368 0.4158 0.7503; 0.6690 0.4984 0.0007; 0.8362 0.7517 0.9971; 0.8363 0.9193 0.2493; 0.6734 0.4987 0.5012; 0.8354 0.7508 0.5033; 0.6696 0.6690 0.7504; 0.8350 0.9174 0.7502", "In": "0.3326 0.0001 0.4990; 0.5007 0.4145 0.7524; 0.3318 0.5015 0.4946; 0.6670 0.6677 0.2499", "N": "0.0004 0.0028 0.1866; 0.1651 0.2507 0.1861; 0.9990 0.1650 0.4383; 0.1513 0.4116 0.4323; 0.0002 0.0012 0.6881; 0.1670 0.2507 0.6889; 0.9999 0.1669 0.9369; 0.1657 0.4169 0.9413; 0.9980 0.5009 0.1870; 0.1647 0.7500 0.1865; 0.9983 0.6647 0.4385; 0.1520 0.9124 0.4323; 0.9998 0.4998 0.6880; 0.1644 0.7523 0.6880; 0.0005 0.6659 0.9366; 0.1651 0.9165 0.9411; 0.3312 0.0015 0.1900; 0.5006 0.2457 0.1896; 0.3317 0.1804 0.4329; 0.5150 0.4115 0.4354; 0.3316 0.9975 0.7024; 0.4998 0.2352 0.6829; 0.3330 0.1674 0.9404; 0.4989 0.4158 0.9549; 0.3331 0.5008 0.1943; 0.4885 0.7570 0.1813; 0.3335 0.6832 0.4338; 0.5140 0.9123 0.4329; 0.3201 0.5072 0.6969; 0.4993 0.7504 0.6920; 0.3318 0.6671 0.9401; 0.5008 0.9181 0.9400; 0.6685 0.9997 0.1868; 0.8348 0.2475 0.1875; 0.6697 0.1636 0.4371; 0.8343 0.4141 0.4372; 0.6680 0.9972 0.6878; 0.8329 0.2494 0.6878; 0.6668 0.1666 0.9376; 0.8342 0.4154 0.9375; 0.6694 0.4877 0.1853; 0.8466 0.7573 0.1828; 0.6682 0.6661 0.4528; 0.8341 0.9150 0.4374; 0.6797 0.5054 0.6869; 0.8361 0.7520 0.6906; 0.6674 0.6666 0.9401; 0.8339 0.9180 0.9371"}}, "run_times": ["one phase's search with PET-MAD, and its r²SCAN+rVV10 relaxations in our DFT code (96 atoms): 169 s on 4 vCPUs (AMD EPYC).", "one phase's search with PET-MAD, and its r²SCAN+rVV10 relaxations in our DFT code (96 atoms): 137 s on 8 vCPUs (AMD EPYC).", "r²SCAN+rVV10 relaxations and responses to fields and strains, for 1 phase, in our DFT code (96 atoms): 129 s on one H100.", "the phases relaxed again in r²SCAN, in our DFT code, with steps from PET-MAD (96 atoms): 76 s on 4 vCPUs (AMD EPYC).", "r²SCAN relaxations and responses to fields and strains, for 1 phase, in our DFT code (96 atoms): 84 s on one H100.", "the phases relaxed again in PBEsol, in our DFT code, with steps from PET-MAD (96 atoms): 36 s on 4 vCPUs (AMD EPYC).", "PBEsol relaxations and responses to fields and strains, for 1 phase, in our DFT code (96 atoms): 60 s on one H200.", "the phases relaxed again in LDA, in our DFT code, with steps from PET-MAD (96 atoms): 47 s on 4 vCPUs (AMD EPYC).", "LDA relaxations and responses to fields and strains, for 1 phase, in our DFT code (96 atoms): 60 s on one H200.", "HSE06 relaxations and responses to fields and strains, for 1 phase, in our DFT code (96 atoms): 194 s on one H200."]}